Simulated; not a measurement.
{"formula": "CsNaSn2Br6", "space_group": "R3", "property": "electric field gradients and quadrupole couplings", "method": {"name": "r²SCAN+rVV10", "program": "dft", "known_error": "In our tests on 74 crystals, 83 quadrupole couplings of various elements lay typically 10% from the measured ones, and within 25% four times in five, though small ones can be far off."}, "notes": ["The gradients are for atoms at rest. Vzz is the tensor's principal value of largest size. A coupling is the size of eQVzz/h, for the isotope's tabulated quadrupole moment Q (Stone, IAEA, INDC(NDS)-0833, 2021). A site's number counts its element's sites in the structure's order.", "Spin–orbit coupling is left out, which can move the gradients at and beside Sn. In our tests it moved some heavy elements' by next to nothing, and Bi's in Bi₂Se₃ by over half.", "The remaining notes are on the crystal's structure and ground state.", "The gap of a halide in r²SCAN+rVV10 is typically 25 to 35% too narrow, by our tests.", "With spin–orbit coupling a gap in r²SCAN+rVV10 is usually too narrow, so it needn't be nearer the real one than the gap without."], "structure": {"cell": {"a": 7.759, "c": 21.002}, "sites": [["Cs", "3a", 0, 0, 0], ["Na", "3a", 0, 0, 0.4688], ["Sn", "3a", 0, 0, 0.2678], ["Sn", "3a", 0, 0, 0.783], ["Br", "9b", -0.0002, 0.5557, 0.0416], ["Br", "9b", 0.0283, 0.3622, 0.8652]], "relaxed_in": "r²SCAN+rVV10", "starting_structure": "a calculated one from the Alexandria database"}, "values": {"sites": {"Cs": {"Vzz_1e21_V_per_m2": 4.18, "asymmetry": 0.0, "isotope": "133Cs", "quadrupole_coupling_size_MHz": 0.347, "highest_NQR_line_MHz": 0.074}, "Na": {"Vzz_1e21_V_per_m2": 0.09, "asymmetry": 0.0, "isotope": "23Na", "quadrupole_coupling_size_MHz": 0.227, "highest_NQR_line_MHz": 0.113}, "Sn1": {"Vzz_1e21_V_per_m2": -2.96, "asymmetry": 0.0}, "Sn2": {"Vzz_1e21_V_per_m2": -4.94, "asymmetry": 0.0}, "Br1": {"Vzz_1e21_V_per_m2": 23.2, "asymmetry": 0.02, "Vzz_axis": "towards a neighbouring Sn", "isotope": "79Br", "quadrupole_coupling_size_MHz": 173, "highest_NQR_line_MHz": 86.6}, "Br2": {"Vzz_1e21_V_per_m2": 19.7, "asymmetry": 0.38, "Vzz_axis": "towards a neighbouring Sn", "isotope": "79Br", "quadrupole_coupling_size_MHz": 147, "highest_NQR_line_MHz": 75.1}}}, "ground_state": {"method": "r²SCAN+rVV10", "program": "dft", "energy_above_hull_meV_per_atom": 62, "magnetic_order": "none"}, "notes_on_the_results": {"notes": ["By Löwdin's projections, Br1's p orbital along the axis of Vzz holds 1.64 electrons, and the two across it 1.90 each on average; Br2's p orbital along the axis of Vzz holds 1.66 electrons, and the two across it 1.89 each on average. These counts move charge from anions to cations, so they compare only between sites with like neighbours, and to about 0.03 electron. In our tests such counts followed large changes of a gradient, but not always those of about 10%."]}, "run_times": {"this_property": ["r²SCAN+rVV10 single point with electric field gradients (10 atoms, 5×5×5 k-mesh): 60 s on 4 vCPUs (Intel Xeon).", "r²SCAN+rVV10 single point (10 atoms, 5×5×5 k-mesh): 47 s on 4 vCPUs (Intel Xeon).", "Together these used 7.1 vCPU-minutes."]}}